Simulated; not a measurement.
{"formula": "GaS2", "space_group": "P-1", "property": "electric field gradients and quadrupole couplings", "method": {"name": "r²SCAN+rVV10", "program": "dft", "known_error": "In our tests on 74 crystals, 83 quadrupole couplings of various elements lay typically 10% from the measured ones, and within 25% four times in five, though small ones can be far off."}, "notes": ["The gradients are for atoms at rest. Vzz is the tensor's principal value of largest size. A coupling is the size of eQVzz/h, for the isotope's tabulated quadrupole moment Q (Stone, IAEA, INDC(NDS)-0833, 2021). A site's number counts its element's sites in the structure's order.", "The remaining notes are on the crystal's structure and ground state.", "The gap in r²SCAN+rVV10 is typically 20 to 30% too narrow, by our tests."], "caution": "Some of these results are doubtful; see the notes after them.", "values": {"sites": {"Ga": {"Vzz_1e21_V_per_m2": -7.22, "asymmetry": 0.59, "Vzz_axis": "towards a neighbouring S", "isotope": "69Ga", "quadrupole_coupling_size_MHz": 29.9, "highest_NQR_line_MHz": 15.8}, "S1": {"Vzz_1e21_V_per_m2": -25.6, "asymmetry": 0.87, "isotope": "33S", "quadrupole_coupling_size_MHz": 43.0, "highest_NQR_line_MHz": 24.0}, "S2": {"Vzz_1e21_V_per_m2": -4.9, "asymmetry": 0.52, "isotope": "33S", "quadrupole_coupling_size_MHz": 8.22, "highest_NQR_line_MHz": 4.29}}}, "structure": {"cell": {"a": 3.68, "b": 5.008, "c": 7.489, "alpha": 101.25, "beta": 96.86, "gamma": 96.01}, "sites": [["Ga", "2i", 0.21, 0.4938, 0.3301], ["S", "2i", 0.1502, 0.6793, 0.0863], ["S", "2i", 0.3166, 0.775, 0.6267]], "relaxed_in": "r²SCAN+rVV10", "starting_structure": "a calculated one from the Alexandria database"}, "ground_state": {"method": "r²SCAN+rVV10", "program": "dft", "energy_above_hull_meV_per_atom": 118, "magnetic_order": "none"}, "notes_on_the_results": {"notes": ["By Löwdin's projections, Ga's p orbital along the axis of Vzz holds 0.58 electrons, and the two across it 0.52 each on average. These counts move charge from anions to cations, so they compare only between sites with like neighbours, and to about 0.03 electron. In our tests an imbalance of under 0.2 electron followed the gradient poorly.", "Where the asymmetry is near 1, Vzz's sign and axis say little."]}, "run_times": {"this_property": ["r²SCAN+rVV10 single point with electric field gradients (6 atoms, 280 k-points): 5 s on 16 vCPUs (AMD EPYC).", "r²SCAN+rVV10 single point (6 atoms, 280 k-points): 7 s on 16 vCPUs (AMD EPYC).", "Together these used 3.2 vCPU-minutes."]}}